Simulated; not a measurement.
{"formula": "BaGe7P12", "space_group": "R-3", "property": "band gap under pressure", "method": {"name": "r²SCAN, from cells of slightly less and more volume with the shape and atoms relaxed, at 0 K", "program": "dft", "known_error": "In our tests of r²SCAN on nine mostly stiff crystals without moments, the gap's dE/d ln V was on average 1.0 eV from the measured one and its dE/dP 7 meV per GPa, though a soft crystal's error per GPa can be many times that."}, "notes": ["The remaining notes are on the crystal's structure and ground state.", "The gap in r²SCAN is typically 20 to 30% too narrow, by our tests."], "caution": "Some of these results are doubtful; see the notes after them.", "structure": {"cell": {"a": 12.728, "c": 9.342}, "sites": [["Ba", "3a", 0, 0, 0], ["Ge", "3b", 0, 0, 0.5], ["Ge", "18f", 0.0296, 0.4284, 0.0463], ["P", "18f", 0.0047, 0.5701, 0.7061], ["P", "18f", 0.067, 0.8945, 0.6816]], "relaxed_in": "r²SCAN", "starting_structure": "a calculated one from the Open Quantum Materials Database"}, "values": {"gap_slope_with_pressure_meV_per_GPa": 14.7, "gap_slope_with_log_volume_eV": -0.73, "least_direct_gap_slope_with_log_volume_eV": -0.6, "hydrostatic_bulk_modulus_GPa": 49.8}, "ground_state": {"method": "r²SCAN", "program": "dft", "energy_above_hull_meV_per_atom": 0, "band_gap_eV": 1.28, "magnetic_order": "none"}, "notes_on_the_results": {"notes": ["With 2% less and more volume (steps of 0.02 in ln V), and the shape and atoms relaxed, the pressure changes by +1.03 and −0.96 GPa, which is a bulk modulus of 49.8 GPa. Each 1% of volume changes a by 0.29% and c by 0.41%.", "The r²SCAN gap changes by +13 meV when squeezed and by −16 meV when stretched, so dE/d ln V is −0.73 eV and dE/dP is 14.7 meV per GPa.", "The least direct gap changes by +9 meV when squeezed and by −15 meV when stretched, so its dE/d ln V is −0.60 eV and its dE/dP is 12.1 meV per GPa. The two sides differ, so that slope is rough.", "A slope of under 1 eV in the volume is within the method's error, so even its sign is unsure."]}, "run_times": {"this_property": ["r²SCAN relaxation in a fixed cell, 5 runs (20 atoms, 100 k-points): from 15 s (2 steps) to 53 s (5 steps) on 16 vCPUs, summing to 2.6 min.", "r²SCAN single point with band energies, 3 runs (20 atoms, 3×3×3 k-mesh, bands at 32 k-points): 6 to 18 s each on 16 vCPUs (AMD EPYC), summing to 37 s.", "Together these used 52 vCPU-minutes."]}}